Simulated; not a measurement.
{"material": "amorphous Si₆₂Al₃₈ oxide", "family": "silicate glasses and oxynitrides", "design": {"base": "Al", "second": "Si", "second_percent": 62, "third": null, "third_percent": 0, "fourth": null, "fourth_percent": 0, "nitrogen": 0}, "nominal_atomic_percent": {"Al": 13.52, "O": 64.41, "Si": 22.06}, "method": "One cell of this glass, which learned potentials quenched from the melt and DFT then relaxed. One cell's values scatter about the glass's. Springs kept the hot anions from pairing. So fast a quench leaves more disorder than a real glass has, and the composition may really crystallise or unmix. VASP then calculated the cells in r²SCAN+rVV10 at one k-point, without spin. A cell counts as relaxed if no force is over 0.15 eV/Å. A learned potential proposes how the ions follow a strain or a field, and directions in which it slides are pinned. That can leave one cell's modulus a fifth too high. The moduli are Voigt's averages, an upper bound. Neighbours are counted within 1.32 times the cation's usual distance to its three nearest anions, and their means are over the cations. The mean bond length averages each kind of bond's median. The formation energy is from the elements' crystals and molecules, whose runs had their own cutoff and k-meshes, with no correction. The electrons' responses are plain r²SCAN's. The spectrum is of independent electrons on a finer mesh, with the empty bands raised by HSE06's shift. Tauc's line is fitted where α is 30,000 to 200,000 per cm, and no gap is given where it ends well below the cells' lowest transitions. The index is at 633 nm, from ε∞ in a finite field, with that spectrum's dispersion.", "check_against_measurements": {"summary": "Against measurements on dense films and bulk glasses of oxides and oxynitrides, this method's mean error, and its root-mean-square error in a change, were: density 1% low and 5% (45 cases); Young's modulus 18% low and 21% (29 cases); index 1% high and 3% (34 cases); dielectric constant κ 3% low and 37% (76 cases); Tauc gap 13% low and 23% (31 cases, and 1 with no value). Over amorphous materials of all sorts, they were 1% high and 2% for 50 bond lengths, and 1% high and 13% for 53 coordination numbers. No formation energy or thermal conductivity was compared.", "properties": {"density": {"bar": "met", "least_change_taken_as_resolved": "12%"}, "Young's modulus": {"bar": "missed, with an error in a change of 21% (23% among films), against a bar of 11% and 64% for predicting no change", "least_change_taken_as_resolved": "26%"}, "refractive index": {"bar": "missed, with an error in a change of 4.1% among films, against a bar of 3.5% and 19% for predicting no change", "least_change_taken_as_resolved": "7%"}, "dielectric constant κ": {"bar": "missed, with an error in a change of 37% (45% among films), against a bar of 15% and 90% for predicting no change", "least_change_taken_as_resolved": "57%"}, "Tauc gap": {"bar": "missed, with an error in a change of 23%, against a bar of 9% and 39% for predicting no change", "least_change_taken_as_resolved": "26%"}, "mean bond length": {"bar": "missed, with an error in a change of 2.7% among films, against a bar of 2% and 22% for predicting no change", "least_change_taken_as_resolved": "4%"}, "mean coordination number": {"bar": "missed, with an error in a change of 13% (15% among films), against a bar of 10% and 69% for predicting no change", "least_change_taken_as_resolved": "17%"}}}, "atoms_in_the_cell": {"Al": 14, "O": 67, "Si": 23}, "density_g_per_cm3": 2.267, "youngs_modulus_gpa": 78.212, "mean_coordination": 4.0, "mean_bond_length_angstrom": 1.672, "formation_energy_ev_per_atom": -3.005, "bulk_modulus_gpa": 49.907, "shear_modulus_gpa": 31.567, "failures": [], "structure_from_the_learned_potential": {"cubic_cell_side_angstrom": 11.551, "positions_angstrom": {"Al": [[2.579, 8.647, 8.816], [6.985, 4.01, 7.891], [4.541, 9.422, 1.331], [0.867, 4.387, 6.745], [6.139, 11.231, 11.001], [1.483, 2.315, 0.003], [9.492, 7.612, 5.823], [6.463, 4.543, 2.792], [8.432, 1.649, 2.941], [9.749, 4.786, 7.012], [6.469, 8.576, 10.708], [2.944, 5.116, 4.669], [0.077, 4.55, 1.957], [7.852, 6.427, 0.852]], "O": [[6.147, 9.79, 1.994], [3.655, 9.962, 8.485], [1.786, 3.143, 10.102], [8.72, 10.163, 8.659], [0.207, 7.726, 0.348], [3.769, 1.991, 8.862], [2.812, 1.325, 0.491], [9.317, 2.094, 4.352], [5.682, 7.345, 5.401], [4.893, 0.371, 7.149], [5.273, 5.254, 1.828], [1.549, 5.878, 9.813], [10.188, 4.296, 1.151], [1.871, 3.257, 7.46], [6.271, 9.775, 7.63], [6.451, 9.731, 4.583], [3.598, 4.647, 8.858], [9.381, 0.351, 10.583], [10.909, 7.309, 9.482], [8.671, 7.861, 1.331], [7.844, 5.616, 2.465], [3.075, 6.265, 3.422], [6.117, 2.598, 7.929], [8.994, 5.879, 5.819], [4.203, 8.673, 3.627], [8.665, 3.994, 7.993], [8.399, 8.429, 6.792], [10.833, 8.563, 2.695], [4.283, 9.583, 6.027], [1.718, 7.827, 7.504], [6.288, 7.05, 0.182], [2.448, 3.547, 4.147], [8.876, 7.407, 4.012], [9.588, 4.611, 3.824], [9.254, 1.293, 1.531], [3.455, 10.677, 1.818], [1.952, 1.194, 2.938], [5.886, 0.524, 9.561], [6.22, 0.881, 0.708], [4.473, 1.436, 2.628], [4.47, 4.942, 5.423], [10.868, 3.726, 5.939], [7.223, 8.041, 9.253], [1.291, 9.115, 9.92], [11.183, 7.563, 5.858], [1.601, 5.697, 5.803], [7.588, 10.074, 10.991], [10.254, 9.483, 10.739], [3.664, 7.367, 9.379], [3.894, 5.602, 11.254], [2.025, 8.126, 4.911], [6.889, 5.142, 4.527], [5.163, 9.712, 11.192], [11.439, 1.674, 0.119], [6.856, 2.771, 2.614], [0.033, 3.192, 3.413], [8.598, 9.875, 3.104], [10.759, 4.76, 10.232], [7.051, 0.439, 3.182], [4.107, 7.734, 1.263], [8.335, 5.341, 11.185], [0.362, 6.15, 2.437], [1.816, 8.376, 2.356], [1.492, 3.483, 1.554], [9.106, 2.812, 10.911], [6.408, 5.435, 7.147], [11.289, 5.311, 7.811]], "Si": [[4.756, 10.323, 7.405], [7.648, 9.066, 8.064], [9.035, 10.393, 10.222], [3.199, 5.912, 9.801], [0.434, 7.682, 1.927], [9.249, 8.456, 2.676], [9.563, 4.317, 11.221], [5.986, 1.376, 2.17], [7.028, 10.276, 3.192], [11.502, 8.487, 10.477], [2.796, 7.831, 3.513], [8.467, 5.75, 4.116], [4.796, 6.396, 0.772], [3.154, 0.669, 1.895], [1.215, 7.401, 6.083], [1.638, 2.756, 3.055], [9.852, 1.522, 0.031], [2.756, 3.227, 8.831], [5.151, 8.823, 4.944], [0.012, 5.849, 9.397], [10.321, 3.322, 4.443], [5.189, 1.373, 8.401], [5.775, 5.768, 5.742]]}}, "structure_relaxed_by_dft": {"cubic_cell_side_angstrom": 11.536, "positions_angstrom": {"Al": [[2.588, 8.634, 8.813], [6.984, 4.018, 7.895], [4.532, 9.405, 1.334], [0.868, 4.379, 6.727], [6.123, 11.207, 10.991], [1.483, 2.329, 0.006], [9.484, 7.6, 5.805], [6.457, 4.536, 2.8], [8.415, 1.654, 2.952], [9.746, 4.787, 7.007], [6.445, 8.553, 10.699], [2.943, 5.105, 4.661], [0.058, 4.547, 1.967], [7.838, 6.411, 0.841]], "O": [[6.139, 9.769, 1.986], [3.652, 9.958, 8.477], [1.802, 3.158, 10.094], [8.707, 10.142, 8.658], [0.202, 7.684, 0.343], [3.77, 1.985, 8.852], [2.812, 1.338, 0.496], [9.299, 2.079, 4.369], [5.678, 7.338, 5.398], [4.899, 0.375, 7.132], [5.264, 5.237, 1.834], [1.555, 5.883, 9.798], [10.159, 4.311, 1.146], [1.881, 3.263, 7.448], [6.267, 9.762, 7.61], [6.447, 9.72, 4.576], [3.614, 4.648, 8.843], [9.364, 0.343, 10.587], [10.888, 7.298, 9.461], [8.651, 7.847, 1.322], [7.834, 5.609, 2.455], [3.076, 6.247, 3.407], [6.122, 2.603, 7.935], [8.993, 5.868, 5.803], [4.206, 8.659, 3.614], [8.662, 4.012, 8.004], [8.391, 8.408, 6.783], [10.822, 8.57, 2.675], [4.273, 9.575, 6.015], [1.755, 7.806, 7.491], [6.267, 7.028, 0.179], [2.428, 3.542, 4.147], [8.875, 7.403, 3.999], [9.569, 4.591, 3.806], [9.24, 1.308, 1.539], [3.454, 10.664, 1.825], [1.932, 1.187, 2.929], [5.883, 0.508, 9.544], [6.192, 0.879, 0.704], [4.46, 1.442, 2.637], [4.468, 4.928, 5.415], [10.859, 3.735, 5.929], [7.208, 8.027, 9.246], [1.29, 9.09, 9.906], [11.175, 7.562, 5.866], [1.605, 5.692, 5.793], [7.569, 10.048, 10.984], [10.239, 9.463, 10.738], [3.684, 7.363, 9.378], [3.871, 5.582, 11.251], [2.026, 8.112, 4.891], [6.882, 5.148, 4.524], [5.146, 9.692, 11.175], [11.425, 1.689, 0.107], [6.85, 2.77, 2.616], [0.023, 3.189, 3.399], [8.589, 9.87, 3.091], [10.753, 4.75, 10.217], [7.036, 0.437, 3.166], [4.095, 7.72, 1.264], [8.313, 5.338, 11.143], [0.338, 6.144, 2.467], [1.818, 8.363, 2.338], [1.479, 3.49, 1.547], [9.085, 2.808, 10.89], [6.397, 5.437, 7.154], [11.288, 5.308, 7.796]], "Si": [[4.751, 10.312, 7.39], [7.638, 9.046, 8.051], [9.019, 10.372, 10.223], [3.204, 5.905, 9.792], [0.431, 7.666, 1.926], [9.238, 8.452, 2.66], [9.545, 4.316, 11.195], [5.971, 1.38, 2.167], [7.019, 10.265, 3.184], [11.484, 8.465, 10.468], [2.8, 7.815, 3.494], [8.462, 5.745, 4.099], [4.782, 6.376, 0.78], [3.145, 0.671, 1.899], [1.225, 7.39, 6.073], [1.627, 2.752, 3.046], [9.836, 1.526, 0.039], [2.765, 3.227, 8.817], [5.146, 8.81, 4.935], [0.016, 5.839, 9.379], [10.302, 3.31, 4.441], [5.191, 1.372, 8.389], [5.769, 5.762, 5.739]]}}, "run_times": ["melt and quench on the learned potential PET-MAD-S 1.6, 2 runs (101 atoms): 3,307 to 3,477 s each on 4 vCPUs (Intel Xeon).", "r²SCAN+rVV10 relaxation in VASP, 6 runs (101 to 104 atoms): 193 to 705 s each on 16 vCPUs (AMD EPYC).", "r²SCAN response to a field in VASP, 4 runs (101 to 104 atoms): 672 to 1,822 s each on 16 vCPUs (AMD EPYC, Intel Xeon).", "r²SCAN response to a field in VASP (again, by damped steps, as the Born charges had missed their sum rule), 3 runs (101 to 104 atoms): 1,246 to 2,626 s each on 16 vCPUs (AMD EPYC, Intel Xeon).", "r²SCAN+rVV10 force constants in VASP, 4 runs (101 to 104 atoms): 459 to 952 s each on 16 vCPUs (AMD EPYC).", "r²SCAN+rVV10 elastic constants in VASP, 6 runs (101 to 104 atoms): 688 to 1,533 s each on 16 vCPUs (AMD EPYC).", "HSE06 levels in VASP, 4 runs (101 to 104 atoms): 104 to 144 s each on 16 vCPUs (AMD EPYC, Intel Xeon).", "r²SCAN optical spectrum in VASP, 4 runs (101 to 104 atoms): 333 to 836 s each on 16 vCPUs (AMD EPYC, Intel Xeon).", "melt and quench on the learned potential PET-MAD-S 1.6 (with VASP's single points, to correct its pressure), 4 runs (104 atoms): 5,694 to 7,646 s each on 4 vCPUs (AMD EPYC)."]}